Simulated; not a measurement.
{"formula": "Ta3O6N", "space_group": "Cm", "property": "refractive index and optical absorption", "method": {"name": "r²SCAN by independent particles, moved to HSE06's gap, without excitons, local fields, phonons or spin–orbit coupling", "program": "dft", "known_error": "In our tests on 54 crystals with direct gaps over 1.2 eV, it missed the refractive index measured below the gap by 3% on average, while Abbe numbers were about a quarter too high, and absorption near the edge was often only half the measured."}, "notes": ["The onsets share the error of HSE06's gap. In our tests on 25 oxides of early transition metals to which it gave 2 to 4 eV, HSE06 missed the measured gap, mostly an edge of absorption, by 0.4 eV on average, and was usually too wide.", "The remaining notes are on the crystal's structure and ground state.", "The gap in r²SCAN is typically 20 to 30% too narrow, by our tests."], "structure": {"cell": {"a": 20.724, "b": 3.855, "c": 11.924, "beta": 120}, "sites": [["Ta", "2a", 0, 0, 0], ["Ta", "2a", 0.0238, 0, 0.7457], ["Ta", "2a", 0.1027, 0, 0.3717], ["Ta", "2a", 0.2098, 0, 0.7411], ["Ta", "2a", 0.6284, 0, 0.0036], ["Ta", "2a", 0.7354, 0, 0.3705], ["Ta", "2a", 0.8113, 0, 0.0002], ["Ta", "2a", 0.8391, 0, 0.7391], ["Ta", "2a", 0.9199, 0, 0.373], ["O", "2a", 0.0184, 0, 0.3846], ["O", "2a", 0.0474, 0, 0.1844], ["O", "2a", 0.1269, 0, 0.7587], ["O", "2a", 0.1661, 0, 0.5629], ["O", "2a", 0.2104, 0, 0.37], ["O", "2a", 0.2946, 0, 0.9596], ["O", "2a", 0.3216, 0, 0.7477], ["O", "2a", 0.4187, 0, 0.3721], ["O", "2a", 0.5175, 0, 0.0019], ["O", "2a", 0.5477, 0, 0.7915], ["O", "2a", 0.6287, 0, 0.3742], ["O", "2a", 0.6715, 0, 0.1816], ["O", "2a", 0.7153, 0, 0.9959], ["O", "2a", 0.7904, 0, 0.559], ["O", "2a", 0.8199, 0, 0.3586], ["O", "2a", 0.8718, 0, 0.1776], ["O", "2a", 0.8957, 0, 0.9591], ["O", "2a", 0.9689, 0, 0.5671], ["N", "2a", 0.0923, 0, 0.969], ["N", "2a", 0.7481, 0, 0.7832], ["N", "2a", 0.9438, 0, 0.7915]], "relaxed_in": "r²SCAN", "starting_structure": "a calculated one from the Materials Project"}, "values": {"refractive_index_at_long_wavelengths": 2.19, "electronic_permittivity": 4.8, "refractive_index_at_589_nm": 2.27, "refractive_index_at_589_nm_by_polarisation": {"along b": 2.26, "at 46° from c": 2.26, "at 16° from a": 2.29}, "birefringence_at_long_wavelengths": 0.028, "birefringence_at_589_nm": 0.031, "abbe_number": 21, "onset_of_direct_absorption_at_1_per_μm_eV": 3.98, "onset_above_band_gap_eV": 0.63, "onset_of_direct_absorption_at_10_per_μm_eV": 4.49, "direct_absorption_at_589_nm_per_μm": 0, "efficiency_of_an_ideal_solar_cell_0.5_μm_thick_by_direct_absorption_percent": 0.2}, "ground_state": {"method": "r²SCAN", "program": "dft", "energy_above_hull_meV_per_atom": 9, "magnetic_order": "none"}, "notes_on_the_results": {"notes": ["Every transition is moved up by 0.86 eV, which makes the least direct gap 3.73 eV, as in HSE06. The band gap in HSE06 is 3.36 eV, and without phonons nothing is absorbed between the two.", "The transition across r²SCAN's least direct gap, at Γ, is weak: its Kane energy 2|p|²/m is 0.10 eV, as a mean over polarisations. The first transition at that point whose mean Kane energy is 1 eV or more lies 0.76 eV higher.", "Some polarisation reaches 1 per μm at 3.74 eV, and at 4.01 eV all of them do, a spread of 0.27 eV. The first polarisation lies along b and the last along b, 0° apart. In between, the strongest absorption falls back to 0.74 per μm, at 3.97 eV.", "Up to 11 eV, the mean ε₂, smoothed, has a peak of 7.2 at 6.1 eV."]}, "run_times": {"this_property": ["HSE06 single point (30 atoms, 24 k-points): 46 s on 16 vCPUs (AMD EPYC).", "r²SCAN single point with independent-particle optics, 2 runs (30 atoms, 48 k-points): 31 s (1 k-point for the optics, 92 empty bands) and 6.0 min (134 empty bands) on 16 vCPUs (AMD EPYC).", "Together these used 2.0 vCPU-hours."]}}